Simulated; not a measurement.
{"reaction": "GeF3 → GeF2 + F", "what": "Loss of F from germanium trifluoride as a radical, in the gas", "about": "Each species is calculated as one uncharged molecule in vacuum, in its lowest form found, whatever its form in a real solid, liquid or vapour. Molecules are chosen to fill series, and some have never been made.", "series": ["Loss of F from MF3 as a radical, in the gas", "Loss of X from GeX3 as a radical, in the gas", "Loss of F from GeFₙ as a radical, in the gas"], "method": {"program": "The DFT code, in Gaussian basis sets, with all electrons and scalar relativity (X2C).", "structures": "Shapes, conformers and spins were searched with the learned potential OrbMol-v2. The lowest few of each spin were then relaxed in PBE0-D3(BJ), which also gave the harmonic vibrations. That used x2c-TZVPPall on C and H, and the energies' basis on other atoms.", "energies": "Single points on those structures, each with a search for lower electronic states, in x2c-TZVPPall (quadruple zeta from K on) with added diffuse functions, and with no counterpoise correction. Open shells are unrestricted, and so is a singlet where that lowers it. Each species has the spin that is lowest in ωB97M-V, which is the main method. ωB97M(2) is a double hybrid.", "CCSD(T)": "On restricted Hartree–Fock orbitals, in x2c-TZVPPall, plus MP2's change on going to x2c-QZVPPall with added diffuse functions. Hf to Hg instead have cc-pwCVTZ-PP and cc-pwCVQZ-PP, with core potentials. The valence is correlated, with any shells just under it, and the rest is frozen. It isn't extrapolated to a complete basis.", "thermal_terms": "An ideal gas at 1 bar, of rigid rotors with PBE0-D3(BJ)'s unscaled harmonic vibrations. The entropy of modes under about 100 cm⁻¹ is damped by Grimme's formula. Only one conformer counts, so entropies and free energies of floppy molecules are rough. All the methods share these terms, and the spin–orbit shift.", "charges_and_bond_orders": "Intrinsic charges and spin populations come from the DFT code's own form of intrinsic atomic orbitals, and bond orders are Wiberg–Mayer indices in similar orbitals.", "spin_orbit_coupling": "Only degenerate radicals' first-order lowering is counted, from their PBE0 orbitals, or for a free atom from the DFT code's built-in PBE atom."}, "check_against_measurements": "On 36 measured main-group bond enthalpies (nearly all to H, halogens or alkyls, and none of them to Ga or In), ωB97M-V is off by a mean of 10 kJ/mol (3.1%), and passes the marks that were set beforehand. Its changes between like molecules are 18% off, and 40 of the 40 clear ones have the right sign. The other methods' mean errors are PBE0-D3(BJ) 4.7% on 39, r²SCAN-D4 5.4% on 39, ωB97M(2) 3.3%, CCSD(T) 3.3% on 38. Cases that the two ωB97M functionals were probably fitted to don't count for those.", "check_of_the_search": "Of 139 random reactions that were searched again, with 2.5 times the effort and other random starts, 0 of 263 species and 2 of 32 saddles came out over 4 kJ/mol lower. The largest fall in a barrier was 41 kJ/mol (13%). The reaction enthalpies moved by a mean of 0.1 kJ/mol (0.04%). That leaves out 1 whose repeat hadn't ended.", "products_less_reactants": {"enthalpy_at_298_K_kJ_per_mol": {"ωB97M-V": 272.7, "PBE0-D3(BJ)": 280.7, "r²SCAN-D4": 300.1, "ωB97M(2)": 274.8, "CCSD(T)": 268.6}, "agreement": "The 5 values agree on its sign. They span 32 kJ/mol, or 12% of ωB97M-V's.", "its_parts_kJ_per_mol": {"ωB97M-V electronic energy": 278.1, "spin–orbit shift": -1.7, "PBE0-D3(BJ) zero-point energy": -7.2, "heating to 298 K": 3.4}, "PBE0-D3(BJ)_entropy_at_298_K_J_per_mol_K": 130, "ωB97M-V_Gibbs_energy_at_1_bar_kJ_per_mol": {"298 K": 234, "500 K": 208, "700 K": 181}, "D3(BJ)_dispersion's_part_of_PBE0's_value_kJ_per_mol": 1.4}, "the_broken_bond_in_PBE0-D3(BJ)": {"ligand": "F", "distances_Å": {"Ge–F": 1.717}, "bond_order": 0.75, "relaxed_force_constant_N_per_m": 444, "ligand's_intrinsic_charge_e": -0.51, "ligand's_Bader_charge_e": -0.68, "electronic_energy_to_part_the_unrelaxed_fragments_kJ_per_mol": 294, "their_relaxation_afterwards_kJ_per_mol": {"the rest": -8, "the ligand": 0}}, "ceilings_on_the_rate": {"method": "A rough ceiling, as no path was searched: the equilibrium constant, times the rate at which the two products would rejoin if every collision of hard spheres 5 Å across did so, and at most kT/h. A barrier to rejoining, a change of spin or the need to line up makes the real rate lower, perhaps by powers of ten. It's the forward rate alone, in the high-pressure limit, so a small molecule at a reactor's pressure can be far slower, and a surface far faster. The rates aren't checked against measurements, and an error of 10 kJ/mol changes one 8-fold at 300 °C. The methods share their entropies, whose error can be tenfold too, and isn't in the spread.", "200 °C": {"log10_of_the_rate_per_s": {"ωB97M-V": -13.3, "PBE0-D3(BJ)": -14.2, "r²SCAN-D4": -16.4, "ωB97M(2)": -13.6, "CCSD(T)": -12.9}, "spread_across_methods_in_powers_of_ten": 3.5, "in_ωB97M-V": {"set_by": "the products' parting", "ΔH_kJ_per_mol": 273, "log10_of_the_prefactor_of_exp(−ΔH/RT)_per_s": 16.8}}, "300 °C": {"log10_of_the_rate_per_s": {"ωB97M-V": -8.1, "PBE0-D3(BJ)": -8.8, "r²SCAN-D4": -10.6, "ωB97M(2)": -8.3, "CCSD(T)": -7.7}, "spread_across_methods_in_powers_of_ten": 2.9, "in_ωB97M-V": {"set_by": "the products' parting", "ΔH_kJ_per_mol": 273, "log10_of_the_prefactor_of_exp(−ΔH/RT)_per_s": 16.8}}, "400 °C": {"log10_of_the_rate_per_s": {"ωB97M-V": -4.4, "PBE0-D3(BJ)": -5.1, "r²SCAN-D4": -6.6, "ωB97M(2)": -4.6, "CCSD(T)": -4.1}, "spread_across_methods_in_powers_of_ten": 2.4, "in_ωB97M-V": {"set_by": "the products' parting", "ΔH_kJ_per_mol": 273, "log10_of_the_prefactor_of_exp(−ΔH/RT)_per_s": 16.7}}}, "species": [{"species": "GeF3", "name": "germanium trifluoride", "formula": "F3Ge", "spin": "doublet", "⟨S²⟩_in_ωB97M-V": 0.753, "starts_relaxed": {"by the learned potential": 16, "by DFT, until clearly higher": 3}, "in_PBE0-D3(BJ)": {"bonds_to_the_centre": [{"ligand": "F", "count": 3, "distances_Å": {"Ge–F": 1.717}, "bond_order": 0.75, "relaxed_force_constant_N_per_m": 444, "ligand's_intrinsic_charge_e": -0.51}], "angles_degrees": {"F–Ge–F": [107]}, "centre's_charge_e": {"intrinsic": 1.53, "Bader": 2.05}, "centre's_intrinsic_spin_population": 0.71, "dipole_moment_D": 2.11, "highest_filled_level_eV": -8.82, "orbital_gap_eV": 3.75, "zero_point_energy_kJ_per_mol": 16.8, "entropy_at_298_K_J_per_mol_K": 300, "strongest_harmonic_infrared_bands_[cm⁻¹,km/mol]": [[208, 19], [261, 34], [690, 32], [719, 237]], "atoms_Å": "Ge 0.000 0.000 0.000; F -0.896 -1.464 -0.061; F -1.144 1.279 -0.061; F 0.727 0.066 1.554"}}, {"species": "GeF2", "name": "germanium difluoride", "formula": "F2Ge", "spin": "singlet", "spins_tried": ["singlet", "triplet"], "starts_relaxed": {"by the learned potential": 14, "by DFT, until clearly higher": 6}, "in_PBE0-D3(BJ)": {"bonds_to_the_centre": [{"ligand": "F", "count": 2, "distances_Å": {"Ge–F": 1.742}, "bond_order": 0.76, "relaxed_force_constant_N_per_m": 398, "ligand's_intrinsic_charge_e": -0.55}], "angles_degrees": {"F–Ge–F": [97]}, "centre's_charge_e": {"intrinsic": 1.09, "Bader": 1.46}, "dipole_moment_D": 2.6, "highest_filled_level_eV": -9.11, "orbital_gap_eV": 6.49, "zero_point_energy_kJ_per_mol": 9.6, "entropy_at_298_K_J_per_mol_K": 271, "strongest_harmonic_infrared_bands_[cm⁻¹,km/mol]": [[257, 12], [658, 145], [686, 101]], "atoms_Å": "Ge 0.000 0.000 0.000; F -1.581 -0.690 0.245; F 0.620 -1.236 -1.060"}}, {"species": "F", "name": "fluorine atom", "formula": "F", "smiles": "[F]", "spin": "doublet", "⟨S²⟩_in_ωB97M-V": 0.752}], "run_times": ["search over shapes, conformers and spins, with the learned potential OrbMol-v2, 2 runs (3 to 4 atoms): 11 to 17 s each on 4 vCPUs (AMD EPYC).", "PBE0-D3(BJ) relaxations and vibrations, in the DFT code, 3 runs (1 to 4 atoms): 4 to 157 s each on 4 vCPUs (AMD EPYC).", "single points in four functionals, with PBE0's charges and bond orders, in the DFT code, 3 runs (1 to 4 atoms): 3 to 42 s each on 4 vCPUs (AMD EPYC).", "CCSD(T) in a triple-zeta basis, and MP2 in a quadruple-zeta one, in the DFT code (4 atoms): 35 s on 8 vCPUs (AMD EPYC).", "CCSD(T) in a triple-zeta basis, and MP2 in a quadruple-zeta one, in the DFT code, 2 runs (1 to 3 atoms): 4 to 9 s each on 4 vCPUs (AMD EPYC).", "PBE0-D3(BJ) single points of the two unrelaxed fragments, in the DFT code (3 atoms): 6 s on 4 vCPUs (AMD EPYC)."]}